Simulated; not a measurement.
{"formula": "Mg2MnTe3", "space_group": "Cc", "property": "lattice thermal conductivity", "of": {"temperature_K": 600}, "method": {"name": "the phonons' Boltzmann equation with three-phonon, four-phonon and isotope scattering but none by spins, and wave-like tunnelling between branches, on forces from r²SCAN+rVV10", "program": "The DFT code, phono3py 4.13 and FourPhonon 1.3, with our own scripts for the force constants", "known_error": "In our tests near 300 K, some in PBEsol, crystals that were too anharmonic for this method or had imaginary modes came out at 0.3 to 4 times the measured value."}, "notes": ["The crystal is taken as perfectly ordered, and any mixing of its elements on one kind of site, as in a solid solution, would usually lower the conductivity, and greatly if their masses differ widely.", "This cell is nearly made up of copies of a smaller one, whose branches it folds together, so tunnelling's share isn't settled. In our test, on structures that a learned potential relaxed and with its forces, practically pure MgO, Si and AlN in cells of 16 to 64 atoms got 11 to 25% less conductivity than in their own cells, and up to 22% of it counted as tunnelling, against under 1%.", "An element's sites are numbered in the order in which the structure lists them.", "Wavevectors q are in the reciprocal axes of the conventional cell.", "The values leave out spin–orbit coupling.", "The remaining notes are on the crystal's structure and ground state.", "Without a U, the gap in r²SCAN+rVV10 of a compound with moments on an open d shell can be several times too narrow.", "With spin–orbit coupling a gap in r²SCAN+rVV10 is usually too narrow, so it needn't be nearer the real one than the gap without.", "r²SCAN+rVV10 can choose the wrong magnetic order, or give one to a crystal that really has none."], "caution": "Some of these results are doubtful; see the notes after them.", "structure": {"cell": {"a": 7.832, "b": 13.558, "c": 7.817, "beta": 109.44}, "sites": [["Mg", "4a", 0, 0.0835, 0], ["Mg", "4a", -0.0004, 0.2514, 0.4998], ["Mn", "4a", 0.4997, 0.0822, 0.5], ["Te", "4a", 0.1217, 0.4197, 0.3702], ["Te", "4a", 0.1229, 0.2532, 0.8773], ["Te", "4a", 0.13, 0.0839, 0.3776]], "relaxed_in": "r²SCAN+rVV10", "starting_structure": "a calculated one from the Alexandria database"}, "values": {"conductivity_W_per_m_K": null}, "ground_state": {"method": "r²SCAN+rVV10", "program": "dft", "energy_above_hull_meV_per_atom": 16, "magnetic_order": "antiferromagnetic"}, "notes_on_the_results": {"notes": ["The conductivity isn't settled, since in displacements as large as thermal motion's at 600 K the cubic forces are 32.2% of the harmonic ones, and we trust force constants of the lattice at rest only up to 30%. Its phonons' widths are on average 3.2% of their frequencies. The fitted force constants give no imaginary phonon.", "The solution itself came to 3.88 W/(m K), as a mean over directions. That and the figures below may be far off, and count as no values. In our tests, crystals that were too anharmonic mostly came out at 0.4 to 0.9 times their measured conductivities, but CuI at 4 times. The force constants were fitted to the forces in 70 randomly displaced supercells, with Born charges found by perturbation theory with PBEsol+U, on the crystal as relaxed in that, with a U of 3.9 eV on Mn.", "By direction, the solution came to 4.01 W/(m K) along a, 3.83 along b and 3.81 along c.", "The forces are those of the antiferromagnetic state that was calculated, at 0 K. Its spins then have less symmetry than the crystal, so the fit averages the force constants over their domains, and misses the harmonic forces by 0.6%. Heat that the spins carry is left out, and so is their scattering of phonons. That scattering would lower the lattice's part, above all where the spins are disordered. In our test at 300 K, MnF₂, MnO and MnTe, and NiO and Fe₂O₃ with a U, came out at 0.7 to 1.4 times their measured conductivities, but Cr₂O₃ at 3.4 times.", "The heat capacity is 1.25 MJ/(m³ K). In displacements as large as classical thermal motion's, the cubic forces are 32% of the harmonic ones. The strongest bonds set that figure, which says little of a loosely held atom. Over all the modes, most of which carry little heat, the phonons' widths are on average 3.2% of their frequencies, and would be 0.9% without four-phonon scattering. Four-phonon collisions make 37% of the scattering of those that carry the heat.", "Half of the heat is carried by phonons below 28 cm⁻¹, and nine tenths below 65, in a spectrum that reaches 279 and whose widest gap runs from 125 to 184. Half is carried by free paths of over 80 nm, in modes that hold 0.89% of the heat capacity. Half is carried by phonons that are faster than 1.9 km/s, and half by those that live longer than 40 ps. These medians follow whichever modes still carry the heat, so more scattering can raise them.", "By frequency, 24% of the heat is carried below 20 cm⁻¹, and from there, in steps of 10 cm⁻¹, the shares are 31, 17, 10, 7, 4, 2 and 2%, with 4% above 90. By branch, counted from the lowest at each wavevector, the first 6 carry 23, 27, 24, 3, 3 and 2%, and the other 30 together 18%.", "These are the 8 modes with the largest shares of the heat on this mesh of 810 wavevectors, each with its number of equivalent wavevectors, its frequency, speed and lifetime, and their joint share: branch 3 at q = (0, 1/5, 1/9), ×4, 25 cm⁻¹, 3.6 km/s, 100 ps, 3.0%; branch 3 at q = (0, 1/5, 0), ×2, 19 cm⁻¹, 3.7 km/s, 160 ps, 2.9%; branch 3 at q = (0, 0, 1/9), ×2, 20 cm⁻¹, 4.0 km/s, 120 ps, 2.4%; branch 3 at q = (1/9, 0, 0), ×2, 21 cm⁻¹, 4.0 km/s, 120 ps, 2.4%; branch 3 at q = (1/9, 1/5, 0), ×4, 26 cm⁻¹, 3.6 km/s, 76 ps, 2.2%; branch 3 at q = (1/9, 1/5, −1/9), ×4, 30 cm⁻¹, 3.9 km/s, 61 ps, 2.0%; branch 2 at q = (1/9, 1/5, 0), ×4, 15 cm⁻¹, 2.2 km/s, 160 ps, 1.6%; branch 3 at q = (1/9, 0, −1/9), ×2, 20 cm⁻¹, 3.5 km/s, 100 ps, 1.6%. The modes nearest Γ also stand for the longer waves that the mesh misses, so their shares, and those of the lowest frequencies, depend on the mesh. The four-phonon rates are sampled at random, so the lifetime and share of a mode that is scattered mostly that way can be far off.", "It would be 70% higher without four-phonon scattering, 1% higher with one isotope of each element, and the same by relaxation times. Tunnelling between modes gives 5% of it, or 0.21 W/(m K), which is left out of the shares of the heat above. Our own correction for the longest sound waves, which phono3py's mesh samples poorly, gives 12% of the conductivity. In grains of 100 nm, whose walls scatter every phonon, it is 2.23 W/(m K), or 57% as much. That includes 0.21 W/(m K) of tunnelling, which was calculated again with the walls' scattering added to the modes' widths. Of the heat in those grains, tunnelling aside, half is carried below 39 cm⁻¹ and nine tenths below 78, and the lowest three branches carry 56%. With tunnelling, the conductivity within such a grain is 2.26 W/(m K) along a, 2.16 along b and 2.24 along c. Tunnelling isn't calculated again for the mean values without four-phonon scattering and with one isotope of each element, but is held at 0.21 W/(m K).", "By the fitted force constants, the lowest optical mode at Γ is 38 cm⁻¹, moving the atoms mostly along a, with 78% of its kinetic energy on Te (27% on Te1 and 26% on Te3) and 12% on Mn; and the lowest mode of the waves that double the cell, at q = (0, 0, 1/2), is 29 cm⁻¹, with 78% of its kinetic energy on Te (26% on Te1 and 26% on Te3) and 12% on Mn. Under 40 cm⁻¹ the fit can be off by tens of cm⁻¹, and can hide a weak instability. A mode can be low because its atoms are heavy, so these shares needn't show which atom is held most loosely.", "A separate calculation of its harmonic spectrum, by frozen waves, found no imaginary mode at its own wavevectors.", "The remaining notes are on the crystal's structure and ground state.", "The ground state's band edges weren't searched for again with spin–orbit coupling, so its gap with that may be too wide."]}, "run_times": {"this_property": ["Drawing of randomly displaced supercells: 2 s on 4 vCPUs (AMD EPYC).", "r²SCAN+rVV10 single point, 74 runs (spin-polarised): from 25 s (96 atoms, 2 k-points) to 3.5 min (120 atoms, 6 k-points) on 16 vCPUs, summing to 1.7 h.", "PBEsol+U single point, 2 runs (24 atoms, spin-polarised): 11 s (18 k-points) and 50 s (75 k-points) on 16 vCPUs.", "PBEsol+U relaxation (24 atoms, 18 k-points, spin-polarised, 5 steps): 29 s on 16 vCPUs (Intel Xeon).", "PBEsol+U single point with band energies, 2 runs (24 atoms, 75 k-points, spin-polarised): 57 s (bands at 15 k-points) and 1.8 min (bands at 64 k-points) on 16 vCPUs (Intel Xeon).", "PBEsol+U DFPT permittivity and Born charges with their ground state (24 atoms, 24 k-points, further k-points of its own for the field's response, spin-polarised): 7.9 min on 16 vCPUs (Intel Xeon).", "phono3py and FourPhonon, phonon Boltzmann transport with three-phonon scattering and randomly sampled four-phonon processes, after a fit of force constants to given forces (12 atoms, 810 three-phonon q-points): 7.5 min on 16 vCPUs (AMD EPYC).", "Together these used 32 vCPU-hours."]}}